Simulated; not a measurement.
{"formula": "Ba4BiSbN", "space_group": "I4mm", "property": "Mössbauer parameters", "of": {"nucleus": "121Sb"}, "method": {"name": "r²SCAN+rVV10", "program": "dft", "known_error": "In our tests its isomer shifts missed 16 measured ones by 0.5 mm/s on average, and its quadrupole couplings missed 83 measured ones of various elements, three of them Sb's, by 10% in the median."}, "notes": ["The parameters are for atoms at rest. Velocities are for the γ ray of 37.13 keV. The coupling is eQVzz, for the ground level's tabulated quadrupole moment Q of −543 mb (Stone, IAEA, INDC(NDS)-0833, 2021).", "The hyperfine field rests on the calculated magnetic order, leaves out its orbital and dipolar parts, and isn't given as a value. At Sb in Pd₂MnSb it was 15% too large (Phys. Rev. C 13, OSTI 7362589).", "The isomer shift is against InSb, from the density at the nucleus by a straight line that is fitted to the measured shifts of 16 sites. In our tests that line put InSb itself at +0.47 mm/s, and not at zero. How well it ranks similar crystals hasn't been tested.", "Spin–orbit coupling is left out, which can move the gradients at and beside Bi and Sb. In our tests it moved some heavy elements' by next to nothing, and Bi's in Bi₂Se₃ by over half.", "The gradients are those of the magnetic state, whose order, uneven filling of the orbitals or slight distortion can give a site a gradient or an asymmetry that the structure's symmetry forbids.", "The remaining notes are on the crystal's structure and ground state.", "r²SCAN+rVV10 can give a metal moments that are too large, or that the real one lacks, and can choose the wrong order."], "caution": "Some of these results are doubtful; see the notes after them.", "values": {"sites": {"Sb": {"isomer_shift_mm_per_s": 1.08, "quadrupole_coupling_mm_per_s": 1.86, "Vzz_1e21_V_per_m2": -4.24, "asymmetry": 0, "Vzz_axis": "along c (towards a neighbouring Ba)", "contact_hyperfine_field_T": null}}}, "structure": {"cell": {"a": 5.286, "c": 18.444}, "sites": [["Ba", "2a", 0, 0, 0], ["Ba", "2a", 0, 0, 0.3375], ["Ba", "4b", 0, 0.5, 0.1659], ["Bi", "2a", 0, 0, 0.8063], ["Sb", "2a", 0, 0, 0.5296], ["N", "2a", 0, 0, 0.165]], "relaxed_in": "r²SCAN+rVV10", "starting_structure": "a calculated one from the Open Quantum Materials Database"}, "ground_state": {"method": "r²SCAN+rVV10", "program": "dft", "energy_above_hull_meV_per_atom": 89, "magnetic_order": "ferromagnetic", "kind_of_order_is_decided_in_this_method": false}, "notes_on_the_results": {"notes": ["At Sb, a coarser mesh of k-points changes the quadrupole coupling by 0.16 mm/s.", "At Sb the calculation gives a contact hyperfine field of −0.2 T, counted as positive along the crystal's net spin moment.", "By Löwdin's projections, Sb's valence shell holds 1.55 s and 3.97 p electrons, of which the p orbital along the axis of Vzz holds 1.34 electrons, and the two across it 1.31 each on average. These counts move charge from anions to cations, so they compare only between sites with like neighbours, and to about 0.03 electron. In our tests an imbalance of under 0.2 electron followed the gradient poorly. In a few test crystals an s electron was worth about −19 mm/s of shift, and a p electron +1.", "The remaining notes are on the crystal's structure and ground state.", "The magnetic order is undecided, since the lowest states are too close to rank with confidence."]}, "run_times": {"this_property": ["r²SCAN+rVV10 single point with electric field gradients, 2 runs (7 atoms, spin-polarised): 73 s (800 k-points) and 2.5 min (1,728 k-points) on 16 vCPUs (Intel Xeon).", "r²SCAN+rVV10 single point (7 atoms, 392 k-points, spin-polarised): 59 s on 16 vCPUs (Intel Xeon).", "Together these used 75 vCPU-minutes."]}}